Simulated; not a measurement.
{"formula": "Y4GeTe4", "space_group": "C2/m", "property": "point defect", "of": {"defect": "N on Ge's site"}, "method": {"name": "r²SCAN+rVV10 supercell at one k-point, searched from several starting structures in PBEsol, corrected for its size, and set against HSE06's band edges", "program": "VASP 6.6.1, with our DFT code for the band edges and the permittivity, and pydefect 0.10.1 for the correction", "known_error": "Twenty donors' levels were 0.15 eV from measured ones on average, but the seven deeper than 0.1 eV were 0.4 off and the worst 1.4; formation energies were 0.5 eV off for Schottky and Frenkel pairs, nearly all in halides, and a like calculation of neutral oxygen vacancies was 0.8 eV off; those tests had no host whose gap r²SCAN closes."}, "notes": ["Charges from +1 to −1 were calculated, in a supercell of 54 atoms whose images lie 11.3 Å apart. There, at one mean-value k-point, away from Γ, VASP relaxed eleven defect structures with PBEsol, and then, with r²SCAN+rVV10, the best at each charge that the defect held. A relaxation stops, often at its first step in the second functional, once it is predicted to gain under 4 meV more in the first or 8 meV in the second, and that gain is counted. One that runs out of steps may have up to 50 meV left. The size correction (after Kumagai and Oba) uses a static permittivity of 17 to 24 by axis, from our DFT code's perturbation theory with r²SCAN. That functional gives this crystal next to no gap, so the permittivity is a rough one, from a coarse k-mesh that avoids the points of high symmetry.", "N₂ is taken as no richer than at 1000 K and 1 bar, and all else is at 0 K."], "caution": "Some of these results are doubtful; see the notes after them.", "values": {"host_band_gap_eV": 0.17, "stable_charges": [1, 0], "transition_levels": [{"charges": "+1/0", "above_valence_band_eV": 0.17, "below_conduction_band_eV": 0.01, "kind": "shallow donor"}], "formation_energy_with_fermi_level_at_valence_band_top_eV": {"+1": 1.48, "0": 1.65}, "formation_energy_with_fermi_level_in_mid_gap_eV": 1.57, "growth_for_these_energies": {"favours_the_defect": "most", "chemical_potentials_from_elements_at_0_K_eV": {"N": -2.24, "Ge": -0.5}, "in_equilibrium_with": ["solid Y₅GeTe₅ from Alexandria", "solid Y₃NTe₃ from the Materials Project"]}}, "structure": {"cell": {"a": 14.326, "b": 4.29, "c": 10.53, "beta": 120.02}, "sites": [["Y", "4i", 0.1922, 0, 0.2917], ["Y", "4i", 0.4102, 0, 0.0944], ["Ge", "2a", 0, 0, 0], ["Te", "4i", 0.1945, 0, 0.7979], ["Te", "4i", 0.3987, 0, 0.5952]], "relaxed_in": "r²SCAN+rVV10", "starting_structure": "a guess, made by putting other elements into another crystal's structure, and relaxing or resizing it with learned potentials"}, "ground_state": {"method": "r²SCAN+rVV10", "program": "our DFT code", "energy_above_hull_meV_per_atom": 0, "magnetic_order": "none"}, "notes_on_the_results": {"notes": ["Aligned by the mean electrostatic potential, HSE06's valence-band top lies 0.13 eV below r²SCAN+rVV10's, and its conduction-band bottom 0.05 eV above r²SCAN+rVV10's, whose gap is 0.00 eV with the supercell's settings. Since its bands meet or nearly do, r²SCAN+rVV10's edges needn't be the same states as HSE06's, so whatever rests on them is rough. Spin–orbit coupling is left out, and may narrow that gap by up to a few tenths of an eV. Unless it is said below, a deep level stays put while those edges move, so its depth changes by that edge's shift.", "The level (+1/0) is shallow: no deeper state of its electron was found by a search that began in PBEsol, and a hydrogen-like model with a calculated band mass of 0.25 free-electron masses binds it by under 0.01 eV.", "At a charge of +1, it has 3 Y at 2.23 Å, where Ge had 6 Y at 2.92 Å (of which 3 Y are now 3.65 to 3.70 Å away), and lies 0.8 Å off the site.", "At a charge of −1 the extra electrons spread widely from each of the search's usual starting structures that settled in PBEsol, whose conduction band lies too low. So four distorted starting structures were relaxed again at a k-point where that band lies 0.29 eV higher. None gave a settled structure with those electrons localised in the gap. A DX centre isn't ruled out.", "With so narrow a gap in r²SCAN the bands are far from parabolic, so the band mass is rough, and so is a shallow level's depth. Only the nearest neighbours are listed, so longer bonds may be left out.", "The remaining notes are on the crystal's structure and ground state.", "The ground state's bands, in r²SCAN+rVV10, touch or overlap only slightly, and that functional can close a real gap."]}, "run_times": {"this_property": ["Our DFT code, r²SCAN single point (9 atoms, 36 k-points): 16 s on 4 vCPUs (Intel Xeon).", "Our DFT code, r²SCAN single point (9 atoms, 300 k-points): 16 s on 16 vCPUs (Intel Xeon).", "Our DFT code, r²SCAN single point with band energies, 2 runs (9 atoms, 180 k-points): 9 s (bands at 27 k-points) and 21 s (bands at 233 k-points) on 16 vCPUs.", "Our DFT code, r²SCAN single point with band energies (9 atoms, 81 k-points, bands at 4 k-points): 22 s on 4 vCPUs (Intel Xeon).", "Our DFT code, HSE06 single point with band energies, 2 runs (9 atoms, 81 k-points, bands at 5 k-points): 3.5 to 4.8 min each on 16 vCPUs.", "Our DFT code, r²SCAN DFPT permittivity and Born charges with their ground state (9 atoms, 30 k-points): 2.5 min on 16 vCPUs (Intel Xeon).", "Our DFT code, r²SCAN DFPT Γ-point phonons with their ground state (9 atoms, 30 k-points): 4.7 min on 16 vCPUs (AMD EPYC).", "pydefect, finite-size charge corrections, 9 runs: 2 to 3 s each on 4 vCPUs, summing to 20 s.", "Its runs, timed or not, include those on the perfect crystal, and any on an element, but not those behind its hull of competing phases."]}}